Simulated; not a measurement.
{"formula": "La5IrGe2", "space_group": "Pbam", "property": "relaxed structure and formation energy", "method": {"name": "r²SCAN", "program": "dft", "known_error": "On alloys and other crystals with few anions or none in our tests, it missed measured formation enthalpies by 0.05 eV per atom and volumes by 1.5% on average. Its competing phases and elements may have used any of our builds. Put on one zero, their energies agreed within 0.13 meV per atom in nine of ten, but about one magnetic run in fifty ended in another state."}, "notes": ["A learned potential took the relaxation's first steps, and DFT finished it. No distortion of lower symmetry was looked for, except any that an order of spins or orbitals brings, so the crystal may be unstable against one.", "The values with spin–orbit coupling rest on a further run, with no atom moved and the spins started along c. All the others leave it out.", "The hull is built from a list of measured and predicted phases of these elements, in the same method. Most of those were relaxed by a learned potential and then loosely by DFT, which in a few left the potential's cell as it was.", "In our tests the cohesive energies of 22 transition metals missed by 0.4 eV per atom on average, and a compound carries its elements' errors in proportion.", "The states at the Fermi level are averaged over about 0.1 eV.", "A label such as La1 counts that element's sites, in the structure's order.", "The formation energy is relative to double hcp La, fcc Ir and diamond Ge."], "caution": "Some of these results are doubtful; see the notes after them.", "structure": {"cell": {"a": 8.114, "b": 12.727, "c": 4.549}, "sites": [["La", "2a", 0, 0, 0], ["La", "4g", 0.1599, 0.2891, 0], ["La", "4h", 0.1838, 0.5686, 0.5], ["Ir", "2c", 0, 0.5, 0], ["Ge", "4h", 0.0617, 0.8299, 0.5]], "relaxed_in": "r²SCAN", "before_relaxation": {"source": "a calculated one from the Alexandria database", "space_group": "Pbam", "cell": {"a": 8.068, "b": 12.54, "c": 4.628}, "sites": [["La", "2a", 0, 0, 0], ["La", "4g", 0.15, 0.2908, 0], ["La", "4h", 0.1903, 0.5688, 0.5], ["Ir", "2c", 0, 0.5, 0], ["Ge", "4h", 0.0709, 0.8309, 0.5]]}}, "values": {"formation_energy_eV_per_atom": -0.846, "energy_above_hull_meV_per_atom": 15, "cohesive_energy_eV_per_atom": 5.16, "band_gap_eV": 0.0, "states_at_fermi_level_per_eV_per_atom": 0.74, "unenhanced_sommerfeld_coefficient_mJ_per_K2_per_mol_of_atoms": 1.74, "density_g_per_cm3": 7.3, "volume_Å3_per_atom": 29.36, "magnetic_order": "ferromagnetic", "kind_of_order_is_decided_in_this_method": false, "net_moment_μB_per_formula_unit": 0.83, "formation_energy_with_spin_orbit_eV_per_atom": -0.842, "band_gap_with_spin_orbit_eV": 0.0, "states_at_fermi_level_with_spin_orbit_per_eV_per_atom": 0.7, "dimensions_of_bonding": 3, "is_polar": false, "nearest_neighbours_Å": {"La–Ir": 2.86, "La–Ge": 3.18}, "neighbours": {"La1": "4 Ge at 3.18 Å and 8 La (4 at 3.54, 2 at 3.85 and 2 at 3.90 Å)", "La2": "1 Ir at 2.98 Å, 4 Ge (2 at 3.25 and 2 at 3.27 Å) and 6 La at 3.83 to 4.03 Å", "La3": "2 Ir at 2.86 Å (106° apart), 3 Ge (1 at 3.33, 1 at 3.47 and 1 at 3.67 Å) and 7 La at 3.46 to 4.03 Å", "Ir": "6 La (4 at 2.86 and 2 at 2.98 Å) [octahedron, angles 74 to 106°]", "Ge": "9 La at 3.18 to 3.67 Å"}, "lowest_mixture_of_other_formulas": [{"formula": "La4Ge3", "space_group": "I-43d", "share_of_atoms": 0.583, "formation_energy_eV_per_atom": -0.974, "structure_is_by_analogy": true}, {"formula": "La7Ir3", "space_group": "P6_3mc", "share_of_atoms": 0.417, "formation_energy_eV_per_atom": -0.635, "structure_is_from": "the Materials Project"}], "energy_above_that_mixture_meV_per_atom": -13}, "notes_on_the_results": {"notes": ["The crystal lies 15 meV per atom above another structure of this formula, one built by analogy with a form of Ce₅IrGe₂, in space group Pnma. That structure has a formation energy of −0.861 eV per atom and 29.2 Å³ per atom, and is listed with 32 atoms in its primitive cell. On its own mesh of k-points, that structure's gap is zero in r²SCAN.", "The magnetic order is undecided, since a rougher run with opposed spins, which are slight within the atomic spheres, ended near or below parallel spins and wasn't followed up. DFT often gives a metal weak moments that the real one lacks, so this one's may not be real."]}, "run_times": {"relaxation_and_ground_state": ["The learned potential PET-MAD, first guess at the structure, which DFT may not use (16 atoms): 19 s on 4 vCPUs (AMD EPYC).", "r²SCAN single point, 2 runs (16 atoms): 29 s (72 k-points, light settings) and 48 s (24 k-points, spin-polarised) on 4 vCPUs (Intel Xeon).", "r²SCAN single point, 13 runs: from 15 s (16 atoms, 72 k-points, spin-polarised, light settings) to 2.3 min (32 atoms, 40 k-points, spin-polarised, light settings) on 16 vCPUs, summing to 13 min.", "r²SCAN relaxation, 3 runs (16 atoms): from 36 s (96 k-points, 8 steps) to 3.3 min (96 k-points, spin-polarised, 10 steps) on 16 vCPUs (Intel Xeon), summing to 5.7 min.", "r²SCAN single point with band energies (16 atoms, 192 k-points, bands at 117 k-points, spin-polarised): 84 s on 16 vCPUs (AMD EPYC).", "r²SCAN single point with density of states (16 atoms, 48 k-points, 384-point k-mesh for the density of states, spin-polarised): 1.7 min on 16 vCPUs (Intel Xeon).", "r²SCAN+SOC single point with density of states (16 atoms, 48 k-points, 384-point k-mesh for the density of states): 2.4 min on 16 vCPUs (AMD EPYC).", "Together these used 6.7 vCPU-hours."]}}